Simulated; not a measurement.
{"formula": "ErCo4B", "space_group": "P6/mmm", "property": "plasma frequency and Fermi velocity", "method": {"name": "r²SCAN", "program": "Our DFT code and BoltzTraP2 26.3.1", "known_error": "In our tests on 28 metals, its plasma frequencies missed the measured ones by 13% in the median and were mostly too high, most of all in the magnets Fe and FeSn, at 1.7 and 2.6 times the measured."}, "notes": ["BoltzTraP2 interpolated the bands from 1686 irreducible k-points. The sums over the Fermi surface are at 300 K, without spin–orbit coupling. The plasma frequency is Drude's, unscreened. All electrons are taken to have one mean free path λ, which isn't calculated. Correlations that make electrons heavier are left out.", "These are the figures of the magnetic order that is given, and can change much with that order.", "The remaining notes are on the crystal's structure and ground state.", "Er is calculated as trivalent, with its 4f electrons held in the core, so their moment and levels are left out. Its PAW file is pslibrary's, regenerated with an added f projector that was set by agreement with VASP.", "r²SCAN puts the magnetic metals Cr, Fe and Co too low in energy beside many of their compounds, so one that has been made can seem unstable, most of all where that element is among its competing phases.", "r²SCAN can give a metal moments that are too large, or that the real one lacks, and can choose the wrong order."], "caution": "The crystal's structure or ground state is in some doubt; see the notes after the results.", "structure": {"cell": {"a": 4.982, "c": 6.748}, "sites": [["Er", "1a", 0, 0, 0], ["Er", "1b", 0, 0, 0.5], ["Co", "2c", "1/3", "2/3", 0], ["Co", "6i", 0.5, 0, 0.2857], ["B", "2d", "1/3", "2/3", 0.5]], "relaxed_in": "r²SCAN", "starting_structure": "a calculated one from the Materials Project"}, "values": {"plasma_frequency_eV": 3.36, "rms_fermi_velocity_1e5_m_per_s": 3.05, "resistivity_times_mean_free_path_1e-16_ohm_m2": 15.9, "lowest_plasma_frequency_eV": 2.91, "highest_plasma_frequency_eV": 4.11, "resistivity_times_mean_free_path_along_best_axis_1e-16_ohm_m2": 14.1, "resistivity_times_mean_free_path_along_worst_axis_1e-16_ohm_m2": 16.9, "spin_polarisation_of_current_percent": 45}, "ground_state": {"method": "r²SCAN", "program": "our DFT code", "energy_above_hull_meV_per_atom": 46, "magnetic_order_without_4f_moments": "ferromagnetic", "kind_of_order_is_decided_in_this_method": false}, "repeats": [{"of": "a sum over the Fermi surface", "report": ["Fermi surface at 300 K, on the structure that our DFT code relaxed, by BoltzTraP2 on VASP's bands in r²SCAN without spin–orbit coupling.", "The plasma frequency is 2.91 eV in the ab plane and 4.11 along c, with a root mean square of 3.36. The root-mean-square velocity is 3.07 × 10⁵ m/s.", "With one mean free path for all electrons, the resistivity times that path is 17.1 × 10⁻¹⁶ Ω m² in the ab plane and 14.1 along c, with a harmonic mean of 16.0.", "The mean plasma frequency is 2.86 eV for the majority spin and 1.76 eV for the minority spin, which add in squares. In this sum the two have 0.20 and 0.35 states per eV and atom, with root-mean-square velocities of 4.29 and 2.03 × 10⁵ m/s. With one relaxation time, the current's spin polarisation is 45%, in favour of the majority spin.", "Each run chooses its own uniform k-mesh, which here has 11,264 points, so part of any difference from another run may be the mesh's.", "The f projector that our DFT code uses for Er was set by agreement with VASP, so the two codes aren't wholly independent here."], "run_times": {"this_calculation": ["BoltzTraP2, band interpolation and Boltzmann transport, 4 runs (12 atoms): from 11 s (20 bands, 605 irreducible k-points) to 32 s (20 bands, 1,686 irreducible k-points) on 4 vCPUs, summing to 69 s."]}}], "notes_on_the_results": {"notes": ["The plasma frequency is 2.91 eV in the ab plane and 4.11 along c, with a root mean square of 3.36.", "The resistivity times λ is 16.9 × 10⁻¹⁶ Ω m² in the ab plane and 14.1 along c, with a harmonic mean of 15.9.", "The mean plasma frequency is 2.86 eV for the majority spin and 1.76 eV for the minority spin, which add in squares. In these sums the two spins have 0.20 and 0.36 states per eV and atom, with root-mean-square velocities of 4.31 and 2.01 × 10⁵ m/s. With one relaxation time, the current's spin polarisation is 45%, in favour of the majority spin.", "The remaining notes are on the crystal's structure and ground state.", "The magnetic order is undecided, since no other order was obtained on this structure.", "A distortion to a lower symmetry strains the crystal by up to 1.3% and shifts atoms by up to 0.03 Å, which is averaged out in the structure that is given."]}, "run_times": {"this_property": ["Our DFT code, r²SCAN single point with band energies, 11 runs (12 atoms, 800 k-points, spin-polarised): from 39 s (bands at 90 k-points) to 58 s (bands at 320 k-points) on 16 vCPUs (AMD EPYC), summing to 8.5 min.", "BoltzTraP2, band interpolation and Boltzmann transport, 4 runs (12 atoms, 20 bands): from 9 s (90 irreducible k-points) to 29 s (1,686 irreducible k-points) on 4 vCPUs (AMD EPYC), summing to 58 s.", "Together these used 2.3 vCPU-hours."]}}